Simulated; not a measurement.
{"film": "amorphous In–Ga oxide (In:Ga = 1:1)", "defect": "one added H", "series": "Added H atoms in amorphous In–Ga oxide (In:Ga = 1:1), from site to site", "method": "Plane-wave PAW DFT in our DFT code, at the one k-point (¼, ¼, ¼) and at the film's own fixed lattice. r²SCAN found the structures, with the middle of a smooth cutoff at 330 eV in the searches and then at 540 eV. HSE06, DD-PBE0 and HISS are single points at those structures, at 510 eV. DD-PBE0 has 1/ε∞ = 0.275 of exact exchange, by the film's calculated ε∞, and HISS is a double range-separated hybrid. An even number of electrons was relaxed without spin, and then tested for a lower magnetic state in r²SCAN, but in the hybrids only at saddles with a narrow gap. \"HSE06, relaxed\" is no single point, but has each structure converged again in HSE06. At each charge DFT relaxed starting structures about the site, and for a full shell that stayed there a learned potential proposed more. The lowest form at the site was taken, which needn't be the lowest in the cell. Where hops were searched, it then settled, step by step, into any lower minimum that it reaches with its electrons kept, either over less than 0.2 eV or, if that minimum is no hop away, by a way no higher than its lowest hop. Values are for the settled form unless they say otherwise. H was searched throughout one sphere, of radius 3.5 Å about an O, so its forms lie at different places. At +1 it's a hydroxyl. At −1 it was searched as H⁻ on metal, and separately as a hydroxyl beside two electrons that metals trap within 4.2 Å of the H, and a level takes the lower of those in each method unless it says otherwise. That second search mostly began by drawing two metals together as the O between them made way. It had no learned potential, hops or settling, so how fast its form arises is unknown, and charge 0 wasn't started from it. A formation energy has the Fermi level at the conduction edge, counts O from ½O₂ and H from ½H₂ at rest, and has Kumagai and Oba's correction for a charge's images. A level (q/q′) is the Fermi level at which those charges tie. Levels are counted from the same method's conduction edge in the perfect cell, with its atoms at rest, so a negative one is in the gap and a positive one in the band. That edge is at Γ, from a 2×2×2 mesh. Electrons that spread over more than a quarter of the atoms are the band's, and give no value. Atoms' shares and charges, lengths and harmonic wavenumbers are r²SCAN's. A free energy adds the ideal gas and three modes for each atom that comes or goes, and no other change in the film's vibrations or edges. To see whether the glass itself had relaxed, each full shell's form was undone, with any missing O put back in the best of up to 25 holes. A form one hop away wasn't, and may include such a gain. It's the end of one of the lowest few hops, and others may end lower. In, Ga and Zn count as bonded to O within 2.65, 2.35 and 2.5 Å, and to H within 2.45, 2.2 and 2.25. A bond to O is broken or made if it passes that by 0.15 Å on both sides. Coordinates are in Å from the O, the vacant site, the H or the middle of two H.", "film's_making": "The film is modelled by 8 cubic, periodic and stoichiometric cells of 180 atoms, with no surface and no hydrogen of their own. A learned potential cooled each from a melt, at 10 K/ps from 1,900 to 700 K, at no pressure. r²SCAN relaxed the cells to zero pressure, though a cube keeps a shear stress of about 1 GPa, and aged them: it put a vacancy (neutral, and +2) or a proton at each O, or a hydride beside each metal atom, relaxed, undid that and relaxed again, and kept any form that was over 0.04 eV lower with no O–O or metal–metal bond. A wider search can still find lower ones. A sputtered or ALD film isn't made so, and its structure may differ.", "known_errors": "At 34 sites r²SCAN's search was repeated with twice the effort and another seed. Of their 60 forms, 49 kept their energy within 0.05 eV. Seven came out lower, by up to 0.4 eV (about 30% of r²SCAN's gap), and four higher, by up to 0.75. Forms in five compositions were relaxed again in cells eight times as large, in r²SCAN at the lower cutoff and with no new search. Some bare vacancies then gave their electrons to the band, and fell by 0.4 to 1.5 eV (30% of r²SCAN's gap or more), so the small cell can hold forms that a film wouldn't. They were all three neutral ones whose filled level lay within 0.3 eV of the conduction edge, three of 13 from there to 0.7, and seven of nine at +1 within 0.6, but none of 13 deeper forms. With electrons kept at the defect, 39 levels moved by 0.05 eV (root mean square; 4% of that gap), and 81 formation energies by 0.06, but 20 others, in which more than five atoms move over 0.5 Å, by 0.18 (15%). At the same structures, 16 r²SCAN levels differed in VASP by 0.04 eV, and 40 formation energies by 0.07 (root mean squares; 3 and 5% of the gap). From each method's conduction edge, 29 levels lay on average 0.57 eV higher in r²SCAN than in the RPA with G₀W₀'s edge, and 0.40 higher in HSE06 (19 and 14% of G₀W₀'s gap). DD-PBE0's and HISS's differed from the RPA's by 2 and 5% of it (root mean squares), though their gaps are 17% wider. Those tests were made before the hydroxyl was searched at −1. With about twice the starts its energy stayed within 0.05 eV at 17 of 24 sites, fell at six, by up to 0.3 eV (about 25% of r²SCAN's gap), and rose at one, by 0.4. A site then also starts from the whole cell's other minima, which lowered about one in eight, by a median of 0.3 eV and up to 1.2. Others may be missed by as much. In cells eight times as large, 20 forms with two electrons trapped beside one H were relaxed again too. Five of the nine whose filled level lay over r²SCAN's conduction edge or within 0.3 eV of it gave them to the band, but none of 11 deeper ones. With their electrons kept, their levels moved by 0.05 eV (root mean square; 3% of r²SCAN's gap). With the hydroxyl, 13 r²SCAN levels differed in VASP by 0.02 eV (2% of the gap), and 11 lay on average 0.57 eV over the RPA's, HSE06's 0.36 over, DD-PBE0's 0.04 under and HISS's 0.06 over (19, 12, 1 and 2% of G₀W₀'s gap). The correction for images puts its whole charge at the H, which by a model of two point charges lowers its level by about 0.02 eV.", "lab_check": "We found no measured thermodynamic level or formation energy of this defect in an amorphous film, so those and their trends with composition are unchecked. r²SCAN and HSE06 make H a shallow donor in crystalline ZnO, In₂O₃ and β-Ga₂O₃, as H or muonium is observed to be, while DD-PBE0 and HISS put its (+1/−1) level 0.3 eV under β-Ga₂O₃'s conduction edge. In dense amorphous InGaZnO₄ each method makes the lowest H⁺ stabler than the lowest H⁻ up to the conduction edge, in all eight cells, and in HSE06 no neutral atom was stable at any of 58 sites, as measured carriers and muons imply. A hydroxyl beside two trapped electrons, which was searched after that check, is stabler than the cell's lowest H⁺ at the edge in one of them in DD-PBE0 and HISS, and in none in r²SCAN or HSE06. With no bar set, H⁻'s filled level there (at the 50 or so sites where it stood out from the valence band) was on average 27% shallower in HSE06 than a measured state that grows with H but may be OH's, and 3 to 6% deeper in HISS and DD-PBE0. Five of hydrogen's harmonic wavenumbers in crystalline ZnO and In₂O₃ were 5.3% from measured ones in r²SCAN (root mean square, with the stretches' anharmonicity taken out), which just misses our bar of 5%. HSE06's gap of amorphous InGaZnO₄ is 21% under measured ones, and DD-PBE0's and HISS's are 8 to 9% over.", "cell": {"atoms": "In36 Ga36 O108", "side_Å": 13.23, "film's_density_g/cm³": 6.02}, "site": "cell 6, site 76, an O that was chosen at random, apart from its cell's others", "cell's_gap_eV": {"r²SCAN": 1.8, "HSE06": 2.84, "DD-PBE0": 3.78, "HISS": 3.79, "HSE06, relaxed": 2.9}, "calculated_static_permittivity_in_the_correction": 12.9, "charges": [{"charge": "+1", "starting_structures": "52, of which 16 went to another place or bonding", "hydrogen_is": "a hydroxyl", "hydrogen": [{"nearest_O_Å": 0.966, "next_O_Å": 2.39, "between_those_O_Å": 2.81, "nearest_O's_metals": "Ga at 1.90 Å (5 O), In at 2.08 Å (5 O)", "Bader_charge_e": 0.6}], "from_the_chosen_site_Å": 2.42, "film's_change": {"furthest_move": "Ga by 1.39 Å", "move_over_0.5_Å": "1 Ga and 1 O", "bonds_broken": "1 Ga–O", "bonds_made": "2 In–O and 1 Ga–O"}, "atoms_within_3.5_Å_xyz": "H 0.00 0.00 0.00; O -0.55 -0.43 -0.67; O -0.31 2.35 -0.31; In -1.56 1.12 -1.62; O 1.87 0.06 1.67; Ga -1.44 -2.06 -0.25; O 0.48 -2.57 0.41; O 2.41 -0.12 -1.10; Ga 1.96 -1.82 -0.49; Ga 0.67 0.64 2.92; Ga 2.93 0.89 0.36; O -0.41 2.12 2.66; O -0.30 -0.81 3.36", "H's_wavenumbers_cm⁻¹": [3741, 910, 572], "formation_energy_eV": {"r²SCAN": -0.68, "HSE06": -0.6, "DD-PBE0": -0.24, "HISS": -0.4, "HSE06, relaxed": -0.54}, "of_which_the_images'_correction_in_r²SCAN_eV": 0.1, "to_add_for_a_free_energy_eV": {"for its H, against 0.05 bar of H₂": {"100 °C": 0.44}}}, {"charge": "0", "searched_without": "any start from the hydroxyl beside trapped electrons, which with one electron may be a form too, and the lowest", "starting_structures": "2, of which 2 gave electrons to the conduction band", "no_form": "r²SCAN found none here, and the hybrids weren't tried."}, {"charge": "−1", "searched_as": "H⁻ on metal", "starting_structures": "45, of which 2 went to another place or bonding and 8 gave electrons to the conduction band", "hydrogen_is": "H on metal", "hydrogen": [{"nearest_O_Å": 2.648, "its_metals": "In at 1.76 Å (5 O)", "Bader_charge_e": -0.37}], "from_the_chosen_site_Å": 3.29, "film's_change": {"furthest_move": "O by 0.38 Å"}, "atoms_within_3.5_Å_xyz": "H 0.00 0.00 0.00; In -1.14 1.18 0.62; O -0.81 0.13 2.52; O 0.20 0.76 -2.55; O 2.50 0.23 0.99; O -2.46 0.21 -1.09; Ga -1.37 -1.58 2.03; Ga 2.01 -1.45 1.63; O -1.08 -2.72 0.57; O -0.63 2.82 -0.78; O 1.97 -2.54 0.15; Ga -1.71 0.56 -2.69; Ga 1.40 -0.59 -2.88; O -0.09 2.73 1.82; O 0.56 -2.23 2.57", "H's_wavenumbers_cm⁻¹": [1641, 726, 497], "highest_filled_Kohn–Sham_level_with_over_8%_on_H,_where_near_or_over_the_valence_edge_eV": {"r²SCAN": -0.88, "HSE06": -1.68, "DD-PBE0": -2.57, "HISS": -2.41, "HSE06, relaxed": -1.76}, "formation_energy_eV": {"r²SCAN": 1.45, "HSE06": 1.31, "DD-PBE0": 0.9, "HISS": 0.92, "HSE06, relaxed": 1.26}, "of_which_the_images'_correction_in_r²SCAN_eV": 0.11, "to_add_for_a_free_energy_eV": {"for its H, against 0.05 bar of H₂": {"100 °C": 0.29, "250 °C": 0.41}}}, {"charge": "−1", "searched_as": "a hydroxyl beside two trapped electrons", "starting_structures": "97, of which 42 gave electrons to the conduction band, 17 went to another place or bonding and 5 trapped their charge elsewhere in the film", "hydrogen_is": "a hydroxyl", "hydrogen": [{"nearest_O_Å": 1.016, "next_O_Å": 1.54, "between_those_O_Å": 2.55, "nearest_O's_metals": "Ga at 1.81 Å (4 O), Ga at 1.90 Å (4 O)", "Bader_charge_e": 0.65}], "trapped_electrons": {"of_the_highest_filled_level": "In with 4 O has 22% (and gains 0.70 e), In with 3 O has 16% (and gains 0.45 e)", "closest_of_those_metals": "In–In at 2.73 Å, against 5.34 in the perfect film"}, "from_the_chosen_site_Å": 2.8, "film's_change": {"furthest_move": "In by 2.15 Å", "move_over_0.5_Å": "2 In and 2 O", "bonds_broken": "3 In–O and 2 Ga–O", "bonds_made": "2 In–O and 1 Ga–O"}, "atoms_within_3.5_Å_xyz": "H 0.00 0.00 0.00; O 0.37 -0.17 0.93; O -0.66 0.50 -1.30; Ga 0.43 -1.93 1.35; Ga -2.34 0.93 -0.61; Ga 1.13 1.19 2.02; In 0.67 2.22 -1.32; O -2.77 -0.35 0.74; O 0.46 2.64 1.11; O -0.10 -2.93 -0.09; O 2.54 1.36 -1.11; In -1.35 -0.48 -3.12", "H's_wavenumbers_cm⁻¹": [2671, 1314, 916], "trapped_electrons'_Kohn–Sham_level_eV": {"r²SCAN": -0.67, "HSE06": -1.33, "DD-PBE0": -2.18, "HISS": -1.92, "HSE06, relaxed": -1.4}, "formation_energy_eV": {"r²SCAN": 1.08, "HSE06": 0.94, "DD-PBE0": 0.58, "HISS": 0.83, "HSE06, relaxed": 0.9}, "of_which_the_images'_correction_in_r²SCAN_eV": 0.05, "to_add_for_a_free_energy_eV": {"for its H, against 0.05 bar of H₂": {"100 °C": 0.42}}, "relaxed_at_+1,_in_r²SCAN_at_the_lower_cutoff": {"over_the_form_given_at_+1_eV": 1.6, "film's_furthest_atom_from_its_first_place_Å": 2.08}}], "level_(+1/−1)_from_the_conduction_edge_eV": {"r²SCAN": 0.88, "HSE06": 0.77, "DD-PBE0": 0.41, "HISS": 0.61, "HSE06, relaxed": 0.72}, "that_level_with_each_form_at_−1_eV": {"searched as H⁻ on metal": {"r²SCAN": 1.06, "HSE06": 0.96, "DD-PBE0": 0.57, "HISS": 0.66, "HSE06, relaxed": 0.9}, "searched as a hydroxyl beside two trapped electrons": {"r²SCAN": 0.88, "HSE06": 0.77, "DD-PBE0": 0.41, "HISS": 0.61, "HSE06, relaxed": 0.72}}, "stable_charge_at_the_conduction_edge,_before_any_hop": {"r²SCAN": "+1", "HSE06": "+1", "DD-PBE0": "+1", "HISS": "+1", "HSE06, relaxed": "+1"}, "those_methods_agree_on_it": true, "notes": ["At charge +1, the film doesn't go back once the defect is undone, but in r²SCAN stays 0.27 eV over where it began."], "note_on_the_runs": "A run of rough relaxations has up to four, with the time of all and the steps of the longest.", "run_times": ["rough r²SCAN relaxations of a search, in our DFT code, 31 runs (180 to 181 atoms): 53 to 899 s each on 8 vCPUs (AMD EPYC, Intel Xeon).", "relaxations with a learned potential, and not DFT, 2 runs (181 atoms): 6 to 8 s each on one shared H100.", "r²SCAN relaxation and single point, in our DFT code, 5 runs (180 to 181 atoms): 240 to 375 s each on 8 vCPUs (AMD EPYC).", "single points in HSE06, DD-PBE0, HISS, with the search for lower states, in our DFT code, 3 runs (180 to 181 atoms): 40 to 57 s each on one H200.", "HSE06 relaxation and single point, in our DFT code, 3 runs (180 to 181 atoms): 21 to 28 s each on one H200.", "r²SCAN force constants by finite differences, in our DFT code, 3 runs (181 atoms): 281 to 597 s each on 8 vCPUs (AMD EPYC).", "the molecule H₂ in each method, in our DFT code (2 atoms): 149 s on 8 vCPUs (AMD EPYC).", "rough r²SCAN relaxations of a search, in our DFT code, 27 runs (180 to 181 atoms): 150 to 2,849 s each on 4 vCPUs (AMD EPYC, Intel Xeon).", "single points in HSE06, DD-PBE0, HISS, with the search for lower states, in our DFT code (181 atoms): 1,132 s on 16 vCPUs (Intel Xeon).", "HSE06 relaxation and single point, in our DFT code (181 atoms): 926 s on 16 vCPUs (AMD EPYC).", "single points in r²SCAN, HSE06, DD-PBE0, HISS, with the search for lower states, in our DFT code (180 atoms): 139 s on one H200.", "single points in HSE06, with the search for lower states, in our DFT code (180 atoms): 39 s on one H200."]}